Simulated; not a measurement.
{"formula": "MgPuS2", "space_group": "P-3m1", "property": "band gap", "method": {"name": "HSE06, without phonons or spin–orbit coupling", "program": "dft", "known_error": "In our tests HSE06 left no gap in two magnets that are measured to have one of about 1 eV or more."}, "notes": ["The calculation keeps the crystal's symmetry, so it could miss a gap that needs orbitals or charges to order, or atoms to pair.", "The remaining notes are on the crystal's structure and ground state.", "A partly filled 5f shell has several states in r²SCAN, and a calculation can end in one that is up to 0.1 eV per atom above the lowest, with another gap and another ranking of the magnetic orders. In our tests, r²SCAN's volumes for metals with moments on plutonium ran from 6% too small to 10% too large.", "The ground state's moments on plutonium are the spins alone, without the orbital moments that spin–orbit coupling brings. The real moments on plutonium, and their order, may be quite different, and in many such metals they vanish.", "DFT can miss strong correlation in the 5f bands of plutonium, so the real states at the Fermi level may be quite different.", "The ground state's two gaps alone don't show whether spin–orbit coupling has inverted the bands.", "r²SCAN can give a metal moments that are too large, or that the real one lacks, and can choose the wrong order."], "caution": "Some of these results are doubtful; see the notes after them.", "structure": {"cell": {"a": 3.765, "c": 19.542}, "sites": [["Mg", "1a", 0, 0, 0], ["Mg", "2d", "1/3", "2/3", 0.1521], ["Pu", "1b", 0, 0, 0.5], ["Pu", "2d", "1/3", "2/3", 0.6779], ["S", "2c", 0, 0, 0.2265], ["S", "2d", "1/3", "2/3", 0.4108], ["S", "2d", "1/3", "2/3", 0.924]], "relaxed_in": "r²SCAN", "starting_structure": "a calculated one from the Alexandria database"}, "values": {"band_gap_eV": 0.0}, "ground_state": {"method": "r²SCAN", "program": "dft", "energy_above_hull_meV_per_atom": 37, "band_gap_eV": 0.0, "band_gap_with_spin_orbit_eV": 0.09, "magnetic_order": "ferrimagnetic", "kind_of_order_is_decided_in_this_method": false}, "notes_on_the_results": {"notes": ["The valence and conduction bands overlap, by at least 0.29 eV.", "It isn't counted as a half-metal in HSE06: the majority spin has a gap of 0.07 eV, but the Fermi level lies at or beyond its lower edge.", "HSE06's state is the lower of two that were found with the d or f orbitals filled differently, by 30 meV per atom.", "The remaining notes are on the crystal's structure and ground state.", "The magnetic order is undecided, since the lowest states are too close to rank with confidence.", "The ground state's bands, in r²SCAN, touch or overlap only slightly, and that functional can close a real gap."]}, "run_times": {"this_property": ["HSE06 single point with band energies (12 atoms, 98 k-points, bands at 5 k-points, spin-polarised): 8.1 min on 16 vCPUs (Intel Xeon).", "HSE06 single point with band energies, 3 runs (12 atoms, 98 k-points, spin-polarised): from 20 min (bands at 5 k-points) to 67 min (bands at 1 k-point) on 32 vCPUs (Intel Xeon), summing to 2.6 h.", "PBEsol+U single point, 3 runs (12 atoms, 16 k-points, spin-polarised): 7 to 11 s each on 4 vCPUs, summing to 28 s.", "PBEsol+U search for the lowest filling of the orbitals (12 atoms, 16 k-points, spin-polarised, light settings): 2.8 min on 4 vCPUs (AMD EPYC).", "HSE06 single point with band energies, with its SCF unconverged, 2 runs (12 atoms, 98 k-points, bands at 5 k-points, spin-polarised): 2.8 to 5.7 min each on 32 vCPUs (Intel Xeon).", "Together these used 89 vCPU-hours."]}}